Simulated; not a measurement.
{"formula": "Mg(IO3)2", "space_group": "P2_1", "property": "Seebeck coefficient against doping and temperature", "of": {"carriers": "holes"}, "method": {"name": "Boltzmann equation at a constant relaxation time, on HSE06's bands with spin–orbit coupling, as our own script fitted them to its levels and r²SCAN's", "program": "The DFT code and BoltzTraP2 26.3.1", "known_error": "In our only tests with gaps over 1 eV in r²SCAN, on three oxides and TiCoSb, whose gaps reach 2.2 eV, it fell short of all 14 measured coefficients, typically by a third. Our checks add no k-points between the lines that a note describes, so a value can occasionally be off by several times what they show, above all where many bands cross near an edge, as in a supercell."}, "notes": ["Each mass is that of one parabolic band with as many holes and the same conductivity or Seebeck coefficient.", "The values without an axis are for grains of all orientations side by side. In so low a symmetry the axes are the conductivity's principal ones, which are found anew at each doping and temperature.", "While one sign of carrier conducts, the coefficient depends on how the relaxation time changes with energy, and not on its length. The second set of values has scattering in proportion to the density of states, which in doped crystals missed measurements by more, nearly always falling short, and sometimes had the wrong sign.", "Doping only moves the Fermi level in the static crystal's bands, which is crude at 10²¹ per cm³. Phonon drag and polarons are left out, and whether the crystal can be so doped or so heated isn't calculated.", "The remaining notes are on the crystal's structure and ground state.", "The gap in r²SCAN is typically 20 to 30% too narrow, by our tests."], "caution": "Some of these results are doubtful; see the notes after them.", "structure": {"cell": {"a": 5.506, "b": 5.161, "c": 9.457, "beta": 90.33}, "sites": [["Mg", "2a", 0.2325, 0, 0.2455], ["I", "2a", 0.2622, 0.5734, 0.5669], ["I", "2a", 0.2697, 0.0924, 0.8994], ["O", "2a", 0.0127, 0.2331, 0.3731], ["O", "2a", 0.089, 0.2875, 0.7786], ["O", "2a", 0.1567, 0.2143, 0.0662], ["O", "2a", 0.3322, 0.7843, 0.4195], ["O", "2a", 0.4494, 0.7764, 0.1073], ["O", "2a", 0.4712, 0.7216, 0.6925]], "relaxed_in": "r²SCAN", "starting_structure": "a calculated one from the Materials Project"}, "values": {"net_doping_per_cm3": [1e+18, 1e+19, 1e+20, 1e+21], "seebeck_coefficient_microvolt_per_K": {"300 K": [731, 533, 336, 153], "600 K": [812, 614, 416, 221], "900 K": [847, 649, 451, 253]}, "seebeck_coefficient_with_scattering_by_density_of_states_microvolt_per_K": {"300 K": [671, 473, 276, 97], "600 K": [772, 574, 376, 188], "900 K": [829, 631, 433, 240]}, "seebeck_coefficient_by_axis_microvolt_per_K": {"best conducting": {"300 K": [710, 512, 314, 170], "600 K": [828, 629, 431, 236], "900 K": [861, 662, 464, 266]}, "second": {"300 K": [747, 549, 352, 129], "600 K": [787, 589, 391, 197], "900 K": [829, 631, 433, 237]}, "third": {"300 K": [747, 549, 351, 163], "600 K": [821, 623, 424, 227], "900 K": [844, 646, 447, 246]}}, "conductivity_over_relaxation_time_1e18_per_ohm_m_s": {"300 K": [0.0053, 0.053, 0.52, 4.4], "600 K": [0.0035, 0.035, 0.35, 3.2], "900 K": [0.0027, 0.027, 0.27, 2.6]}, "conductivity_over_relaxation_time_by_axis_1e18_per_ohm_m_s": {"best conducting": {"300 K": [0.0067, 0.067, 0.65, 5.5], "600 K": [0.0046, 0.046, 0.46, 4.4], "900 K": [0.0039, 0.039, 0.38, 3.7]}, "second": {"300 K": [0.0062, 0.062, 0.61, 5.1], "600 K": [0.0036, 0.036, 0.36, 3.1], "900 K": [0.0025, 0.025, 0.25, 2.3]}, "third": {"300 K": [0.003, 0.03, 0.3, 2.6], "600 K": [0.0022, 0.022, 0.22, 2.1], "900 K": [0.0018, 0.018, 0.17, 1.7]}}, "fermi_level_below_the_valence_band_top_eV": {"300 K": [-0.16, -0.1, -0.04, 0.03], "600 K": [-0.38, -0.27, -0.15, -0.02], "900 K": [-0.62, -0.45, -0.27, -0.08]}, "conductivity_mass_in_electron_masses": {"300 K": [5.3, 5.3, 5.4, 6.4], "600 K": [8.1, 8.1, 8.2, 8.8], "900 K": [10, 10, 10, 11]}, "seebeck_mass_in_electron_masses": {"300 K": [6.3, 6.3, 6.3, 6.3], "600 K": [5.9, 5.9, 5.9, 5.8], "900 K": [5.2, 5.2, 5.2, 5.0]}, "highest_power_factor_over_relaxation_time_1e10_W_per_m_K2_s": {"300 K": 10, "600 K": 16, "900 K": 16}, "doping_at_that_power_factor_per_cm3": {"300 K": 8e+20, "600 K": 1e+21, "900 K": 1e+21}, "seebeck_coefficient_at_that_power_factor_microvolt_per_K": {"300 K": 172, "600 K": 221, "900 K": 253}, "gap_of_these_bands_eV": 4.94}, "ground_state": {"method": "r²SCAN", "program": "dft", "energy_above_hull_meV_per_atom": 0, "magnetic_order": "none"}, "notes_on_the_results": {"notes": ["The holes are so heavy that they may hop rather than move in bands, which the calculation assumes.", "The bands are r²SCAN's, corrected by a fit to HSE06's own levels at 38 k-points. Near the edges the fit misses a point that is left out of it by about 6 meV, on average.", "The bands have a gap of 4.94 eV.", "Within 0.3 eV of their top, the valence bands have maxima at the zone-boundary point k = (0, 0, 0.5) (one valley), at the zone-boundary point k = (0, 0, 0.5) (one valley, in one spin–orbit branch, 0.10 eV lower), at a point near k = (0.24, 0, −0.15) (2 valleys, in one spin–orbit branch, 0.11 eV lower), at the zone-boundary point k = (0, 0.5, 0.5) (one valley, in one spin–orbit branch, 0.13 eV lower) and further off at other points. Here k is in the reciprocal axes of the conventional cell. Valleys with a barrier of under 15 meV between them count as one. Where the coupling parts the spins, a valley that is named for a point may lie beside it. Where two bands cross, the interpolation can make the crossing look like a valley.", "The sums count the calculated bands' states within 1.2 eV of the band edges, with BoltzTraP2's limit on the Fermi function's argument (fd._FD_XMAX) set to 60. For the second set, our script finds the mean squared velocity at each energy in bins of 0.005 meV, on up to eight randomly shifted k-meshes.", "BoltzTraP2 interpolated the bands from 696 k-points that symmetry leaves distinct, and misses further points near the edges by about 1 meV. The crystal's lattice planes lie up to 9.5 Å apart, so each k-point near a band edge was put on a line of 12 across the zone, at right angles to those planes. As a check, the sums were repeated with lines of half as many, and with a Fourier series that is smoother from one line to the next, each time with other random shifts. That changes the given tables of Seebeck coefficients and conductivities by 3% or less, with a coefficient's size taken as at least 86 μV/K and at most 500.", "The highest power factor is sought among the dopings of 10¹⁷ to 10²¹ per cm³ that give the coefficient the carriers' own sign, and leave the Fermi level within 0.5 eV of the gap. At 600 and 900 K it is still rising at one of those limits.", "The remaining notes are on the crystal's structure and ground state.", "Only estimates put some other structures of this formula higher, so one may still be lower. They rest on stored DFT results in the DFT code's r²SCAN+rVV10, shifted by a fit to the scale of the DFT code's r²SCAN. Only the shift depends on structures that a learned potential relaxed."]}, "run_times": {"this_property": ["r²SCAN+SOC single point with band energies, 8 runs (18 atoms, 36 k-points): from 17 s (bands at 8 k-points) to 67 s (bands at 76 k-points) on 16 vCPUs (AMD EPYC), summing to 4.9 min.", "Gaussian-process model of a hybrid's correction to the bands, 3 runs: 2 to 3 s each on 4 vCPUs (AMD EPYC), summing to 7 s.", "HSE06+SOC single point with band energies, 3 runs (18 atoms, 18 k-points, light settings): from 95 s (bands at 9 k-points) to 1.8 min (bands at 12 k-points) on 32 vCPUs (AMD EPYC), summing to 5.0 min.", "r²SCAN+SOC single point with band energies, 5 runs (18 atoms, 36 k-points): from 98 s to 4.0 min (both of those: bands at 82 k-points) on 16 vCPUs (Intel Xeon), summing to 15 min.", "BoltzTraP2, band interpolation and Boltzmann transport, 3 runs (18 atoms, 30 bands): from 56 s (696 irreducible k-points) to 72 s (390 irreducible k-points) on 4 vCPUs (Intel Xeon), summing to 3.3 min.", "BoltzTraP2, band interpolation and search for valleys (18 atoms, 30 bands, 293 irreducible k-points): 7 s on 4 vCPUs (Intel Xeon).", "Together these used 8.2 vCPU-hours."]}}